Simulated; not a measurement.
{"formula": "La3Pt8Bi", "space_group": "R3m", "property": "relaxed structure and formation energy", "method": {"name": "r²SCAN", "program": "dft", "known_error": "On alloys and other crystals with few anions or none in our tests, it missed measured formation enthalpies by 0.05 eV per atom and volumes by 1.5% on average. Its competing phases and elements may have used any of our builds. Put on one zero, their energies agreed within 0.13 meV per atom in nine of ten, but about one magnetic run in fifty ended in another state."}, "notes": ["A learned potential took the relaxation's first steps, and DFT finished it. No distortion of lower symmetry was looked for, except any that an order of spins or orbitals brings, so the crystal may be unstable against one.", "The values with spin–orbit coupling rest on a further run, with no atom moved. All the others leave it out. In our tests on four compounds of Pb, formation energies lay 0.12 eV per atom below measured enthalpies on average without the coupling, and 0.03 below with it.", "The hull is built from a list of measured and predicted phases of these elements, in the same method. Most of those were relaxed by a learned potential and then loosely by DFT, which in a few left the potential's cell as it was.", "In our tests the cohesive energies of 22 transition metals missed by 0.4 eV per atom on average, and a compound carries its elements' errors in proportion.", "Without spin–orbit coupling, which lowers free atoms of Tl, Pb, Bi and Po, the cohesive energy is too high.", "The states at the Fermi level are averaged over about 0.1 eV.", "A label such as La1 counts that element's sites, in the structure's order.", "The formation energy is relative to double hcp La, fcc Pt and rhombohedral Bi.", "Our list of phases has no other structure of this formula, so none was compared."], "structure": {"cell": {"a": 5.558, "c": 26.889}, "sites": [["La", "3a", 0, 0, 0], ["La", "3a", 0, 0, 0.1299], ["La", "3a", 0, 0, 0.5169], ["Pt", "3a", 0, 0, 0.318], ["Pt", "3a", 0, 0, 0.8189], ["Pt", "9b", 0.1638, 0.8362, 0.4046], ["Pt", "9b", 0.1688, 0.8312, 0.9001], ["Bi", "3a", 0, 0, 0.6466]], "relaxed_in": "r²SCAN", "before_relaxation": {"source": "a calculated one from the Alexandria database", "space_group": "R3m", "cell": {"a": 5.564, "c": 27.111}, "sites": [["La", "3a", 0, 0, 0], ["La", "3a", 0, 0, 0.129], ["La", "3a", 0, 0, 0.5127], ["Pt", "3a", 0, 0, 0.3172], ["Pt", "3a", 0, 0, 0.8173], ["Pt", "9b", 0.165, 0.835, 0.4027], ["Pt", "9b", 0.1684, 0.8316, 0.8989], ["Bi", "3a", 0, 0, 0.6387]]}}, "values": {"formation_energy_eV_per_atom": -0.964, "energy_above_hull_meV_per_atom": 49, "cohesive_energy_eV_per_atom": 5.92, "band_gap_eV": 0.0, "states_at_fermi_level_per_eV_per_atom": 0.49, "unenhanced_sommerfeld_coefficient_mJ_per_K2_per_mol_of_atoms": 1.15, "density_g_per_cm3": 15.14, "volume_Å3_per_atom": 19.99, "magnetic_order": "none", "formation_energy_with_spin_orbit_eV_per_atom": -0.928, "band_gap_with_spin_orbit_eV": 0.0, "states_at_fermi_level_with_spin_orbit_per_eV_per_atom": 0.47, "dimensions_of_bonding": 3, "is_polar": true, "nearest_neighbours_Å": {"Pt–Pt": 2.72, "Pt–Bi": 2.95, "La–Pt": 3.09}, "neighbours": {"La1": "12 Pt (3 at 3.14, 3 at 3.24 and 6 at 3.38 Å), 3 Bi at 3.25 Å and 1 La at 3.49 Å", "La2": "12 Pt (6 at 3.19, 3 at 3.20 and 3 at 3.27 Å) and 4 La (1 at 3.49 and 3 at 3.52 Å)", "La3": "12 Pt (6 at 3.09, 3 at 3.32 and 3 at 3.41 Å), 1 Bi at 3.49 Å and 3 La at 3.52 Å", "Pt1": "6 Pt (3 at 2.77 and 3 at 2.81 Å), 3 Bi at 3.21 Å and 3 La at 3.24 Å [distorted icosahedron]", "Pt2": "6 Pt at 2.72 Å and 6 La (3 at 3.27 and 3 at 3.32 Å) [icosahedron]", "Pt3": "6 Pt at 2.72 to 2.83 Å, 1 Bi at 2.95 Å and 5 La (2 at 3.19, 2 at 3.38 and 1 at 3.41 Å) [icosahedron]", "Pt4": "6 Pt at 2.72 to 2.81 Å, 4 La (2 at 3.09, 1 at 3.14 and 1 at 3.20 Å) and 2 Bi at 3.51 Å [distorted icosahedron]", "Bi": "12 Pt (3 at 2.95, 3 at 3.21 and 6 at 3.51 Å) and 4 La (3 at 3.25 and 1 at 3.49 Å)"}, "lowest_mixture_of_other_formulas": [{"formula": "La2Pt7", "space_group": "R-3m", "share_of_atoms": 0.75, "formation_energy_eV_per_atom": -0.962, "structure_is_by_analogy": true}, {"formula": "LaPtBi", "space_group": "F-43m", "share_of_atoms": 0.25, "formation_energy_eV_per_atom": -1.169, "structure_is_from": "the Materials Project"}], "energy_above_that_mixture_meV_per_atom": 49}, "notes_on_the_results": {"notes": ["The relaxed crystal is itself among the listed phases, one from Alexandria.", "No lower state came from starting with parallel spins."]}, "run_times": {"relaxation_and_ground_state": ["The learned potential PET-MAD, first guess at the structure, which DFT may not use (12 atoms): 11 s on 4 vCPUs (AMD EPYC).", "r²SCAN single point, 5 runs (12 atoms): from 16 s (32 k-points, spin-polarised) to 79 s (196 k-points, spin-polarised, light settings) on 4 vCPUs (Intel Xeon), summing to 4.2 min.", "r²SCAN relaxation (12 atoms, 196 k-points, 5 steps): 10 s on 16 vCPUs (AMD EPYC).", "r²SCAN single point with band energies (12 atoms, 196 k-points, bands at 98 k-points): 12 s on 16 vCPUs (AMD EPYC).", "r²SCAN single point with density of states (12 atoms, 108 k-points, 864-point k-mesh for the density of states): 11 s on 16 vCPUs (AMD EPYC).", "r²SCAN+SOC single point with density of states (12 atoms, 108 k-points, 864-point k-mesh for the density of states): 37 s on 16 vCPUs (AMD EPYC).", "Together these used 36 vCPU-minutes."]}}